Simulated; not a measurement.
{"formula": "Ca2NiGa2", "space_group": "C2/m", "property": "optical response and colour of a metal", "method": {"name": "r²SCAN", "program": "dft", "known_error": "In our tests on 21 metals, its reflectance near 633 nm missed the measured one by 4 percentage points in the median, but by 19 to 28 in copper, TiN and AuAl₂, and in an earlier test by 38 in VN."}, "notes": ["The spectrum is that of independent particles, without local fields or spin–orbit coupling. The free electrons' damping isn't calculated, but taken as 0.1 eV. The transitions between bands are smeared by 0.1 eV, and their lifetimes, which would smooth peaks and dips, are left out.", "A reflectance is a flat surface's at normal incidence, and the colour is that of its mirror reflection in daylight. They and ε are means over polarisations. The film is free-standing and has that mean ε, and the sunlight is AM1.5G. The sphere is far smaller than the wavelength, and a value for a range is a mean over photon energy.", "The lowest plasmon is taken as the first energy at which ε₁ rises through zero with an ε₂ under 2, or under 5 if that zero is sharp. The strongest peak of energy loss can lie far higher. Over 8 eV ε₁ often grazes zero, so the plasmon can be many eV wide, and another zero could have counted. Its energy hasn't been tested against measurement."], "structure": {"cell": {"a": 10.844, "b": 4.24, "c": 10.648, "beta": 117.33}, "sites": [["Ca", "4i", 0.0069, 0, 0.1649], ["Ca", "4i", 0.193, 0, 0.6136], ["Ni", "4i", 0.2891, 0, 0.1561], ["Ga", "4i", 0.3133, 0, 0.9377], ["Ga", "4i", 0.4954, 0, 0.6235]], "relaxed_in": "r²SCAN", "starting_structure": "a calculated one from the Alexandria database"}, "values": {"unscreened_plasma_energy_of_free_electrons_eV": 3.33, "least_unscreened_plasma_energy_over_polarisations_eV": 1.95, "polarisation_of_plasmon_and_onset": "in the direction in which the crystal conducts best", "lowest_plasmon_eV": 12.52, "interband_onset_eV": null, "reflectance_percent": {"450 nm": 50, "550 nm": 60, "633 nm": 62, "650 nm": 61}, "permittivity_at_633_nm": {"ε1": -7.8, "ε2": 18}, "interband_ε2": {"0.5 eV": 70, "0.75 eV": 41, "1 eV": 28, "1.25 eV": 21, "1.5 eV": 18, "2 eV": 16, "3 eV": 7.6, "5 eV": 4.3}, "plasmonic_quality_−ε1/ε2_at_633_nm": 0.44, "colour_CIELAB": {"L*": 82, "a*": 0, "b*": 8, "C*": 8}, "sunlight_absorbed_by_an_opaque_piece_percent": 38, "daylight_through_a_10_nm_film_percent": 33, "width_of_hyperbolic_range_eV": 0.0, "absorption_of_a_small_sphere_in_water_um2_per_um3": {"400 to 700 nm": 26, "700 to 1350 nm": 5.8}, "mean_interband_ε2_from_800_to_2500_nm": 32}, "ground_state": {"method": "r²SCAN", "program": "dft", "energy_above_hull_meV_per_atom": 42, "magnetic_order": "none"}, "notes_on_the_results": {"notes": ["The free electrons' plasma energy is 3.33 eV (4.5 along b, 3.0 nearly perpendicular to the ab plane and 1.9 at 8° from a). The plasmon is given for light polarised in the direction in which the crystal conducts best. That polarisation's ε₁ first rises through zero at 4.43 eV, but with an ε₂ of 3.2 that is too damped to count as a plasmon. With such a loss a zero counts only if its width is under a fifth of its energy, and this one's width is 2.68 eV. The lowest zero that is sharp, or has little loss, is the plasmon at 12.52 eV.", "Up to 8 eV, the mean ε₂ of the transitions between bands has a local peak of 4.9 at 5.4 eV. For light polarised in the direction in which the crystal conducts best, the ε₂ of the transitions between bands is already over 1 at 0.3 eV, the lowest energy that is looked at, so no onset is given. A clear window, in which it stays under 1 just above the plasmon, is looked for only where the plasmon lies under 5 eV.", "At 633 nm, depending on the polarisation, the reflectance runs from 58 to 67%, a contrast of 9 points.", "Between 0.5 and 5 eV, a small sphere of it in water absorbs with its most prominent peak at 4.04 eV, where its cross-section for each volume is 84 μm² per μm³ and ε is −1.5 + 3.3i for the polarisation that absorbs most. The sphere's plasmon needs ε₁ near −3.5 and a small ε₂.", "From 0.3 eV, the lowest energy that is looked at, to 1.86 eV, ε₁ is negative for one polarisation and positive for another, and that is the widest of several such stretches. But to count as hyperbolic it has to be larger in size than ε₂ in both, and no such range is 0.05 eV wide. Within that stretch it comes nearest at 1.68 eV, where ε is −8.5 + 11i along b and 7.3 + 21i at 14° from a."]}, "run_times": {"this_property": ["r²SCAN single point with independent-particle optics (10 atoms, 288 k-points, 144-point k-mesh for the optics, 158 bands, k·p interpolation between the k-points): 56 s on 16 vCPUs (AMD EPYC)."]}}